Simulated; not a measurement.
{"formula": "Cs2AuF6", "space_group": "I4/mmm", "property": "magnetic ground state among collinear orders", "method": {"name": "r²SCAN", "program": "dft", "known_error": "On insulators without a U in our tests, it told rightly whether a magnet has a net moment or is an antiferromagnet in 124 of 135, missed measured ordered moments by 0.4 μB on average, and gave an order to 9 of 22 that really have none. Its competing phases and elements may have used any of our builds. Put on one zero, their energies agreed within 0.13 meV per atom in nine of ten, but about one magnetic run in fifty ended in another state."}, "notes": ["The moments are spins alone, and a site's is that within a sphere whose radius is about 0.4 of its atom's shortest bond.", "A label such as F2 counts that element's sites, in the structure's order.", "The values with spin–orbit coupling rest on a further run, with no atom moved and the spins started along c. All the others leave it out."], "caution": "Some of these results are doubtful; see the notes after them.", "structure": {"cell": {"a": 6.567, "c": 8.683}, "sites": [["Cs", "4d", 0, 0.5, 0.25], ["Au", "2a", 0, 0, 0], ["F", "4e", 0, 0, 0.2209], ["F", "8h", 0.2214, 0.2214, 0]], "relaxed_in": "r²SCAN", "starting_structure": "a calculated one from the Alexandria database"}, "values": {"magnetic_order": "antiferromagnetic", "kind_of_order_is_decided_in_this_method": true, "net_moment_μB_per_formula_unit": 0.0, "site_moments_μB": {"Au": [0.41, -0.41], "F2": [0.13, -0.13]}, "with_spin_orbit": {"sizes_of_spin_moments_μB": {"Au": 0.41}}, "without_it_on_the_same_k_points": {"sizes_of_spin_moments_μB": {"Au": 0.41}}, "list_of_orders_from_another_structure_or_filling": [{"order": "the ground state's order (spins opposed in half of the Au–Au pairs at 6.36 Å)", "energy_meV_per_magnetic_atom": -1.2}, {"order": "parallel spins", "energy_meV_per_magnetic_atom": 0}, {"order": "spins opposed in all of the Au–Au pairs at 6.36 Å", "energy_meV_per_magnetic_atom": 0.5}]}, "ground_state": {"method": "r²SCAN", "program": "dft", "energy_above_hull_meV_per_atom": 15}, "notes_on_the_results": {"notes": ["By their coarse meshes of k-points, the list's energies can be several meV off.", "The runs in the list of orders had another structure, spin state or filling of the orbitals than the ground state, so their energies don't measure the coupling of its spins.", "The crystal's relaxation began in space group Fm-3m with 9 atoms in the primitive cell, and didn't keep that symmetry.", "The crystal lies 15 meV per atom above another structure of this formula, one from Alexandria in space group C2/m.", "Spins are opposed in half of the Au–Au pairs at 6.36 Å and in all at 6.57 Å. The spins form alternating (1 −1 0) layers, 4.6 Å apart. In the usual cubic axes of the undistorted crystal, they are (100) layers. With its spins parallel, the net moment is 1.00 μB per formula unit, which counts the spin outside the spheres too.", "This is the lowest state found from 12 collinear starts. The list's distances and energies, per Au, are from rougher runs with fewer k-points, on one structure close to the final one. With the two compared states relaxed and with the full k-points, this state lies 1.2 meV per Au below parallel spins.", "The starting structure's symmetry leaves electrons in a partly filled degenerate level, so strains that split it were tried too, and led to this state.", "Parallel spins gain 187 meV per Au on leaving the crystal's symmetry, under which the electrons share a degenerate level's orbitals equally. That comes from filling some of those orbitals rather than others, together with the distortion, and mostly from the filling if the atoms hardly move. The comparison of the orders allows for it.", "Without a U, the gap in r²SCAN of a compound with moments on an open d shell can be several times too narrow."]}}